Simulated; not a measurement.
{"material": "amorphous SiO₂/largely crystalline HfO₂ with an oxide layer of 75% Zr and 25% Y", "family": "dipole layers between amorphous silica and largely crystalline hafnia", "design": {"dopant": "Y", "codopant": "Zr", "share": 75}, "added_cations_1e14_per_cm2": {"Y": 1.81, "Zr": 5.44}, "method": "Learned potentials made this structure. NEP89 quenched the two films, and PET-MAD relaxed them, and then, with every mass set to 25 u, melted the middle of the stack at 5000 K, held it at 3200 K for 4.5 ps, cooled it to 1400 K in 9 ps and then to 100 K, and relaxed it. r²SCAN at 500 eV (PAW, Γ point, dipole correction) then relaxed it for up to 12 steps, towards 0.12 eV/Å. Atoms tagged 0 stayed where the potentials put them, and those tagged 2 moved as one body. The undoped stacks' and crystalline oxides' values were calculated beforehand in the DFT code, with the same PAW files. A threshold shift is the vacuum step of a blank, which is the same stack with a layer of HfO₂, less this stack's.", "check_against_measurements": "This method missed its check: for six elements, differences between mean shifts were 0.32 V off, where 0.25 was allowed and predicting no change gives 0.44. That supports a large change's direction, and not its size. The other quantities are unchecked. Measured with Y alone, in other stacks: −0.14 V for 0.1 nm of its oxide, and −0.22 V for 0.7 nm (Zheng et al., IEEE Transactions on Electron Devices, 2022). No measured shift was compared for Zr.", "limits": "There is no silicon channel, gate metal or fixed charge, and the layer was put at the interface by hand. The potentials have no explicit long-range electrostatics. PET-MAD's energies favour large dipoles more than r²SCAN's do, so it probably exaggerates differences between layers. The slab's free faces can set its gap. The melt's height is fixed by an assumed volume for each oxide, which the added thickness mostly repeats.", "note": "This is one small glass. Its step scatters from glass to glass by 0.6 to 1.2 V, depending on the layer, so only the mean of many is a prediction. A state's shares are as the DFT code divides it among the atoms, and another division would give other shares.", "zero_of_the_shifts": "The blank only adds HfO₂ to HfO₂, which should shift nothing, yet its vacuum step lies 0.26 ± 0.05 V from that of the stack with no layer, for an unknown cause. So the zero of these shifts is unsure by about that much, and those from the blank were mostly more negative than the measured ones. This layer's mean shift is negative from the blank and positive from the stack with no layer, so the calculation doesn't show which way it moves a threshold.", "threshold_shift_of_all_cells_V": {"mean": -0.12, "standard_error": 0.061, "cells": 127, "mean_from_the_stack_with_no_layer": 0.141}, "r2SCAN": {"vacuum_step_hafnia_less_silica_eV": -1.153, "slab_gap_eV": 3.733, "highest_filled_state_shares": {"O": 0.96, "Si": 0.0, "Hf": 0.04, "Y": 0.0, "Zr": 0.0}, "lowest_empty_state_shares": {"O": 0.33, "Si": 0.01, "Hf": 0.1, "Y": 0.0, "Zr": 0.55}, "threshold_shift_V": -0.491, "largest_force_left_eV_per_angstrom": 0.099, "dopants": {"Y": {"effective_coordination_number": 5.3, "oxygen_bond_angstrom": 2.213, "share_of_its_oxygens_on_Si": 0.18, "share_of_its_oxygens_on_Hf": 0.82}, "Zr": {"effective_coordination_number": 4.85, "oxygen_bond_angstrom": 2.052, "share_of_its_oxygens_on_Si": 0.4, "share_of_its_oxygens_on_Hf": 0.52}}, "Si_O_Si_bridges": 41, "oxygens_on_one_Si": 14, "O_O_bonds": 0}, "structure_from_the_learned_potentials": {"cell_angstrom": [10.5, 10.5, 29.0], "elements": "O O O O O O Si Si Si O O O Si O Si Si Si Si O O O O O Si O O O Si O O Si O O O Si O O O Si O O Si O O O O O Si Si O Si O O O O O Si O O Si O Si O Si Si Si O O Si O O O O Hf Hf O Hf Hf O O Hf O O O Hf O O O O O O O Hf O Hf O O O O O Hf Hf O O O Hf Hf Hf O Hf O Hf O O O Hf O Hf O O O O O Hf O O O O O Hf O O Hf O Hf O O O Hf O O Hf Hf O Y O O O O Zr Zr O Y Zr O O O O Zr O O O O O Zr Zr O", "tags": "11001100000011010001100001110101101101101100000100001011100001010101011112222112122221212122212121222122211211112112121221211112221211111111221211111111111111111111111", "positions_angstrom": [[8.979, 4.152, 11.536], [0.729, 5.708, 11.993], [2.245, 6.961, 5.811], [9.739, 0.756, 5.024], [0.502, 1.15, 10.819], [7.07, 10.089, 9.901], [4.377, 3.445, 6.592], [8.325, 4.834, 6.373], [2.793, 5.748, 6.739], [3.972, 4.904, 5.96], [1.731, 2.239, 8.662], [9.006, 8.667, 5.352], [4.322, 8.115, 12.052], [5.929, 7.888, 12.452], [6.05, 4.673, 8.6], [7.723, 0.294, 11.19], [5.438, 9.182, 6.429], [8.047, 7.608, 6.149], [8.058, 1.578, 6.795], [4.608, 2.951, 11.001], [2.931, 5.588, 10.365], [2.16, 9.079, 7.562], [0.265, 2.458, 6.601], [9.608, 6.411, 8.384], [4.755, 3.789, 8.153], [7.173, 3.962, 9.565], [8.295, 2.22, 16.623], [0.179, 10.106, 11.128], [3.973, 8.956, 5.753], [9.727, 2.92, 9.39], [6.451, 1.424, 6.673], [7.892, 1.871, 10.952], [3.084, 4.444, 12.669], [10.213, 9.863, 7.231], [9.656, 5.639, 11.51], [1.368, 3.555, 10.851], [1.187, 9.284, 5.154], [5.486, 5.976, 9.36], [4.615, 3.93, 12.264], [9.506, 5.06, 7.485], [9.497, 6.144, 9.969], [8.966, 3.63, 17.177], [5.422, 9.258, 8.072], [1.712, 4.614, 7.211], [3.032, 2.526, 6.479], [6.487, 8.022, 6.022], [5.645, 2.652, 5.961], [3.96, 6.525, 9.546], [9.346, 2.083, 5.935], [3.34, 6.514, 8.052], [2.411, 8.58, 6.026], [6.914, 4.845, 7.22], [9.09, 10.022, 11.54], [8.411, 7.38, 7.758], [0.504, 9.341, 9.738], [5.999, 4.993, 17.757], [0.709, 2.446, 9.913], [0.404, 7.352, 8.155], [8.251, 6.157, 5.436], [1.647, 2.975, 7.233], [6.047, 0.08, 5.869], [2.033, 4.861, 11.475], [5.942, 1.275, 8.206], [8.411, 3.246, 10.304], [10.173, 9.781, 5.61], [5.7, 10.45, 9.098], [8.738, 3.546, 5.451], [4.516, 0.2, 10.14], [0.667, 8.96, 8.175], [6.608, 0.235, 12.408], [4.11, 7.893, 10.446], [3.367, 7.148, 12.867], [9.748, 8.425, 15.962], [1.99, 4.484, 22.443], [8.987, 4.478, 22.449], [0.238, 0.343, 22.152], [0.244, 7.068, 23.545], [7.04, 8.979, 19.292], [5.578, 9.791, 20.395], [7.241, 5.594, 22.165], [6.449, 6.343, 16.371], [7.241, 0.344, 22.158], [5.493, 5.924, 23.976], [0.223, 3.065, 21.961], [3.74, 1.815, 23.544], [5.529, 10.038, 18.006], [1.988, 0.675, 23.962], [3.623, 8.31, 18.782], [5.487, 3.112, 23.929], [6.232, 5.17, 14.821], [1.998, 8.368, 23.908], [3.757, 8.317, 21.956], [0.235, 1.816, 23.544], [8.75, 6.463, 12.549], [3.748, 7.07, 23.544], [2.742, 1.24, 12.537], [8.994, 8.365, 23.922], [1.092, 6.292, 16.133], [1.994, 5.928, 23.968], [1.982, 3.115, 23.911], [5.494, 9.73, 22.44], [0.2, 6.7, 20.242], [8.99, 0.67, 23.969], [3.743, 0.344, 22.15], [5.498, 8.366, 23.919], [6.636, 0.821, 16.706], [3.976, 9.153, 16.868], [5.493, 4.479, 22.452], [6.012, 7.216, 19.718], [3.887, 0.067, 19.596], [2.918, 0.136, 17.779], [7.214, 5.482, 19.47], [5.485, 0.67, 23.967], [5.412, 2.486, 16.834], [0.16, 3.419, 17.071], [7.238, 1.816, 23.551], [8.749, 5.129, 16.385], [8.989, 9.729, 22.442], [1.963, 10.091, 20.314], [8.996, 5.922, 23.973], [3.748, 3.066, 21.963], [2.895, 3.081, 17.572], [3.745, 5.592, 22.16], [0.118, 9.967, 19.523], [2.676, 8.989, 15.296], [7.798, 7.13, 17.954], [8.94, 5.834, 20.459], [8.981, 3.113, 23.927], [7.236, 3.063, 21.966], [1.992, 9.734, 22.436], [8.788, 9.678, 20.269], [0.24, 5.591, 22.159], [3.935, 6.766, 19.967], [0.031, 8.156, 18.8], [1.787, 4.804, 17.349], [2.948, 1.581, 15.139], [7.046, 7.707, 14.783], [4.663, 7.301, 16.244], [4.639, 3.61, 18.581], [3.15, 4.743, 15.654], [0.238, 8.315, 21.959], [7.246, 7.07, 23.551], [9.411, 10.293, 16.134], [7.247, 8.314, 21.961], [2.841, 6.773, 14.843], [10.477, 0.42, 17.85], [3.366, 5.339, 18.605], [4.22, 9.595, 12.834], [4.523, 1.892, 19.515], [6.293, 9.434, 13.996], [2.082, 10.441, 13.861], [7.706, 0.08, 15.054], [1.547, 1.547, 16.819], [6.898, 6.227, 13.218], [5.228, 10.244, 15.493], [5.454, 4.664, 20.242], [2.064, 6.376, 20.623], [5.674, 5.115, 12.131], [4.526, 1.127, 11.856], [0.478, 0.514, 15.09], [4.995, 2.848, 13.483], [0.373, 5.648, 18.532], [7.949, 10.088, 17.688], [1.001, 9.578, 12.409], [4.174, 3.074, 15.322], [9.814, 6.805, 17.062], [8.334, 3.964, 18.634]]}, "structure_after_r2SCAN": {"cell_angstrom": [10.5, 10.5, 29.0], "elements": "O O O O O O Si Si Si O O O Si O Si Si Si Si O O O O O Si O O O Si O O Si O O O Si O O O Si O O Si O O O O O Si Si O Si O O O O O Si O O Si O Si O Si Si Si O O Si O O O O Hf Hf O Hf Hf O O Hf O O O Hf O O O O O O O Hf O Hf O O O O O Hf Hf O O O Hf Hf Hf O Hf O Hf O O O Hf O Hf O O O O O Hf O O O O O Hf O O Hf O Hf O O O Hf O O Hf Hf O Y O O O O Zr Zr O Y Zr O O O O Zr O O O O O Zr Zr O", "tags": "11001100000011010001100001110101101101101100000100001011100001010101011112222112122221212122212121222122211211112112121221211112221211111111221211111111111111111111111", "positions_angstrom": [[8.968, 4.15, 11.528], [0.694, 5.723, 11.982], [2.245, 6.961, 5.811], [9.739, 0.756, 5.024], [0.496, 1.142, 10.812], [7.06, 10.098, 9.898], [4.377, 3.445, 6.592], [8.325, 4.834, 6.373], [2.793, 5.748, 6.739], [3.972, 4.904, 5.96], [1.731, 2.239, 8.662], [9.006, 8.667, 5.352], [4.267, 8.092, 12.044], [5.866, 7.848, 12.457], [6.05, 4.673, 8.6], [7.688, 0.3, 11.202], [5.438, 9.182, 6.429], [8.047, 7.608, 6.149], [8.058, 1.578, 6.795], [4.548, 2.938, 11.02], [2.915, 5.571, 10.354], [2.16, 9.079, 7.562], [0.265, 2.458, 6.601], [9.608, 6.411, 8.384], [4.755, 3.789, 8.153], [7.159, 3.954, 9.568], [8.214, 2.126, 16.62], [0.148, 10.102, 11.118], [3.973, 8.956, 5.753], [9.696, 2.885, 9.386], [6.451, 1.424, 6.673], [7.845, 1.882, 10.986], [3.014, 4.441, 12.672], [10.213, 9.863, 7.231], [9.619, 5.648, 11.508], [1.321, 3.567, 10.836], [1.187, 9.284, 5.154], [5.48, 5.971, 9.366], [4.544, 3.908, 12.293], [9.506, 5.06, 7.485], [9.474, 6.149, 9.966], [8.866, 3.543, 17.175], [5.422, 9.258, 8.072], [1.712, 4.614, 7.211], [3.032, 2.526, 6.479], [6.487, 8.022, 6.022], [5.645, 2.652, 5.961], [3.949, 6.513, 9.546], [9.346, 2.083, 5.935], [3.34, 6.514, 8.052], [2.411, 8.58, 6.026], [6.914, 4.845, 7.22], [9.064, 10.039, 11.538], [8.411, 7.38, 7.758], [0.482, 9.339, 9.731], [5.863, 4.912, 17.742], [0.691, 2.438, 9.904], [0.404, 7.352, 8.155], [8.251, 6.157, 5.436], [1.647, 2.975, 7.233], [6.047, 0.08, 5.869], [1.993, 4.87, 11.46], [5.942, 1.275, 8.206], [8.392, 3.234, 10.309], [10.173, 9.781, 5.61], [5.692, 10.451, 9.094], [8.738, 3.546, 5.451], [4.505, 0.194, 10.134], [0.667, 8.96, 8.175], [6.57, 0.204, 12.411], [4.078, 7.886, 10.436], [3.295, 7.134, 12.841], [9.608, 8.335, 15.966], [1.851, 4.442, 22.431], [8.848, 4.435, 22.437], [0.1, 0.3, 22.139], [0.105, 7.025, 23.532], [6.899, 8.911, 19.283], [5.449, 9.735, 20.379], [7.103, 5.551, 22.152], [6.316, 6.276, 16.373], [7.103, 0.302, 22.146], [5.354, 5.881, 23.963], [0.084, 3.022, 21.948], [3.601, 1.772, 23.532], [5.412, 9.934, 17.991], [1.85, 0.632, 23.949], [3.502, 8.214, 18.765], [5.348, 3.07, 23.916], [6.194, 5.109, 14.819], [1.86, 8.325, 23.895], [3.619, 8.274, 21.944], [0.096, 1.773, 23.531], [8.703, 6.461, 12.548], [3.61, 7.027, 23.531], [2.688, 1.192, 12.516], [8.855, 8.322, 23.909], [0.972, 6.214, 16.124], [1.856, 5.885, 23.955], [1.843, 3.072, 23.898], [5.355, 9.687, 22.427], [0.07, 6.627, 20.236], [8.851, 0.627, 23.957], [3.604, 0.302, 22.137], [5.36, 8.323, 23.907], [6.535, 0.737, 16.705], [3.865, 9.067, 16.845], [5.354, 4.436, 22.44], [5.878, 7.138, 19.709], [3.74, -0.04, 19.577], [2.803, 0.047, 17.744], [7.083, 5.399, 19.458], [5.346, 0.627, 23.955], [5.315, 2.394, 16.852], [0.062, 3.332, 17.094], [7.099, 1.773, 23.539], [8.671, 5.031, 16.377], [8.85, 9.686, 22.43], [1.817, 10.015, 20.295], [8.858, 5.88, 23.961], [3.609, 3.023, 21.951], [2.816, 3.011, 17.478], [3.607, 5.549, 22.147], [-0.037, 9.896, 19.517], [2.581, 8.906, 15.265], [7.667, 7.03, 17.942], [8.813, 5.74, 20.44], [8.842, 3.07, 23.915], [7.097, 3.02, 21.954], [1.853, 9.691, 22.424], [8.638, 9.623, 20.262], [0.101, 5.548, 22.146], [3.813, 6.672, 19.965], [-0.126, 8.086, 18.803], [1.679, 4.734, 17.327], [2.837, 1.51, 15.118], [6.934, 7.651, 14.802], [4.522, 7.206, 16.223], [4.51, 3.522, 18.58], [3.053, 4.692, 15.628], [0.099, 8.272, 21.946], [7.107, 7.027, 23.538], [9.314, 10.209, 16.128], [7.109, 8.271, 21.949], [2.701, 6.7, 14.796], [10.366, 0.33, 17.839], [3.222, 5.224, 18.632], [4.174, 9.568, 12.832], [4.328, 1.803, 19.498], [6.212, 9.388, 13.989], [2.019, 10.392, 13.859], [7.609, 0.005, 15.05], [1.428, 1.466, 16.806], [6.847, 6.187, 13.236], [5.129, 10.174, 15.487], [5.316, 4.595, 20.231], [1.933, 6.304, 20.614], [5.606, 5.09, 12.156], [4.474, 1.115, 11.855], [0.392, 0.406, 15.085], [4.889, 2.82, 13.51], [0.277, 5.588, 18.526], [7.836, 10.011, 17.686], [0.952, 9.544, 12.394], [4.057, 3.003, 15.362], [9.696, 6.716, 17.068], [8.203, 3.882, 18.621]]}, "run_times": ["melt and quench of 2 cells with the learned potential PET-MAD, 64 runs (167 atoms): 2,131 to 6,857 s each on 4 vCPUs (AMD EPYC, Intel Xeon).", "r²SCAN relaxation, 127 runs (167 atoms): 118 to 1,053 s each on 16 vCPUs (AMD EPYC, Intel Xeon).", "HSE06 single point, 4 runs (167 atoms): 379 to 1,100 s each on 16 vCPUs (AMD EPYC)."]}